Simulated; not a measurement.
{"formula": "Be(H2PO2)2", "space_group": "P4_12_12", "property": "point defect", "of": {"defect": "Al on Be's site"}, "method": {"name": "HSE06 supercell at one k-point, with the atoms held where r²SCAN+rVV10 left them after a search in PBEsol, and corrected for its size", "program": "VASP 6.6.1, with our DFT code for the band gap and the permittivities, and pydefect 0.10.1 for the correction"}, "notes": ["Charges from +1 to −1 were calculated, in a supercell of 176 atoms whose images lie 10.0 Å apart. There, at one mean-value k-point, away from Γ, VASP relaxed twelve defect structures with PBEsol, and then, with r²SCAN+rVV10, the best at each charge that the defect held. A relaxation stops, often at its first step in the second functional, once it is predicted to gain under 4 meV more in the first or 8 meV in the second, and that gain is counted. One that runs out of steps may have up to 50 meV left. The size correction (after Kumagai and Oba) uses a static permittivity of 3.9 to 4.2 by axis.", "Only the nearest neighbours are listed, so longer bonds may be left out.", "The remaining notes are on the crystal's structure and ground state.", "The gap in r²SCAN+rVV10 is typically 20 to 30% too narrow, by our tests."], "caution": "Some of these results are doubtful; see the notes after them.", "values": {"host_band_gap_eV": 7.52, "stable_charges": [1, 0, -1], "transition_levels": [{"charges": "+1/0", "above_valence_band_eV": 5.78, "below_conduction_band_eV": 1.74}, {"charges": "0/-1", "above_valence_band_eV": 5.84, "below_conduction_band_eV": 1.68}]}, "structure": {"cell": {"a": 4.998, "c": 19.024}, "sites": [["Be", "4a", 0.01, 0.01, 0], ["H", "8b", 0.0075, 0.1623, 0.1851], ["H", "8b", 0.018, 0.4378, 0.3543], ["P", "8b", 0.0036, 0.4411, 0.1752], ["O", "8b", 0.0565, 0.2197, 0.9362], ["O", "8b", 0.0617, 0.7113, 0.9715]], "relaxed_in": "r²SCAN+rVV10", "starting_structure": "a measured one from the Crystallography Open Database"}, "ground_state": {"method": "r²SCAN+rVV10", "program": "our DFT code", "energy_above_hull_meV_per_atom": 32, "magnetic_order": "none"}, "notes_on_the_results": {"notes": ["VASP then ran HSE06 on three of the defect's structures and on the perfect cell, with the atoms held. Those are the states that were stable in r²SCAN or might become so, and the hybrid hasn't tested any other charge. The valence-band top is the perfect cell's highest level, moved by r²SCAN's step from its k-point to the true top, and the gap of 7.5 eV is HSE06's by our DFT code.", "As the Fermi level rises through the gap, the defect's charge goes from +1 to 0, then −1. (+1/0) lies 5.78 eV above the valence-band top and 1.74 eV below the conduction-band bottom. (0/−1) lies 5.84 eV above the valence-band top and 1.68 eV below the conduction-band bottom.", "Counting from the valence-band top, the study from r²SCAN+rVV10's energies, in the same gap, has (+1/0) at 5.63 eV; (0/−1) at 5.78 eV.", "At a charge of +1, it has 4 O at 1.73 Å, where Be had 4 O at 1.61 Å. At a charge of 0, with one unpaired electron and 85% of the atoms' spin on one P and two H, it has 4 O at 1.70 to 1.76 Å, where Be had 4 O at 1.61 Å. At a charge of −1, it has 4 O at 1.76 to 1.85 Å, where Be had 4 O at 1.61 Å, and lies 0.6 Å off the site, and one O atom has moved 1.1 Å away from the defect's site.", "The charge 0 is stable by only 0.03 eV, which is within this method's error, so it may not be stable at all. HSE06 often makes so wide a gap too narrow, by a few tenths of an eV or, in the widest, by over 2 eV, so levels may lie further from one edge or both than is given, and one just inside the true gap may be missed.", "The remaining notes are on the crystal's structure and ground state.", "Its volume ends 6% smaller than in the measured structure from which it began. The calculation leaves out thermal and zero-point expansion."], "on_the_method": {"known_error": "Twenty donors' levels were 0.13 eV from measured ones on average, but the eight deeper than 0.1 eV were 0.3 off and the worst 1.2."}}, "run_times": {"this_property": ["Our DFT code, r²SCAN single point (44 atoms, 32 k-points): 18 s on 4 vCPUs (AMD EPYC).", "Our DFT code, r²SCAN single point (44 atoms, 98 k-points): 16 s on 16 vCPUs (AMD EPYC).", "Our DFT code, r²SCAN single point with band energies (44 atoms, 32 k-points, bands at 26 k-points): 21 s on 16 vCPUs (AMD EPYC).", "Our DFT code, r²SCAN single point with band energies (44 atoms, 32 k-points, bands at 3 k-points): 21 s on 4 vCPUs (AMD EPYC).", "Our DFT code, HSE06 single point (44 atoms, 16 k-points): 65 s on 16 vCPUs (Intel Xeon).", "Our DFT code, r²SCAN single point with band energies (44 atoms, 36 k-points, bands at 4 k-points): 23 s on 4 vCPUs (Intel Xeon).", "Our DFT code, r²SCAN DFPT Γ-point phonons, permittivity and Born charges with their ground state (44 atoms, 32 k-points, further k-points of its own for the field's response): 2.6 min on 16 vCPUs (Intel Xeon).", "pydefect, finite-size charge corrections, 13 runs: 2 to 4 s each on 4 vCPUs, summing to 28 s.", "Its runs, timed or not, include those on the perfect crystal, and the semilocal search for the defect's structures."]}}